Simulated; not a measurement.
{"formula": "Cr", "space_group": "Im-3m", "property": "sound speeds, the Debye temperature, and rough estimates of the thermal conductivity", "method": {"name": "Christoffel's equation for sound, starting from the crystal as relaxed in BEEF-vdW", "program": "VASP 6.6.1", "run_in": "BEEF-vdW", "by_quantity": ["Debye temperature, longitudinal speed of sound, transverse speed of sound: BEEF-vdW, from the elastic constants"], "in_general": "The elastic constants, from strained cells in the ground state's own method, give the speeds and the Debye temperature. Cahill's model gives the conductivity of a glass, and Slack's formula a rough one for the crystal, with no scattering calculated and the anharmonicity guessed from Poisson's ratio. In our test on 51 measured crystals, with r²SCAN's elastic constants, Slack's was typically off by a factor of 2.6, either way. The ground state's own program gives the stresses. Our own scripts fit the elastic constants to them, and apply the published formulas."}, "structure": {"cell": {"a": 2.889}, "sites": [["Cr", "2a", 0, 0, 0]], "relaxed_in": "BEEF-vdW", "starting_structure": "a measured one from the Crystallography Open Database"}, "values": {"longitudinal_sound_speed_of_a_polycrystal_in_km/s": 6.7, "shear_sound_speed_of_a_polycrystal_in_km/s": 4.17, "Debye_mean_of_the_sound_speeds_in_km/s": 4.55, "highest_sound_speed_in_any_direction_in_km/s": 7.4, "lowest_sound_speed_in_any_direction_in_km/s": 3.7, "acoustic_impedance_of_a_polycrystal_in_MRayl": 48.0, "Debye_temperature_from_the_elastic_constants_in_K": 591, "least_lattice_thermal_conductivity_at_300_K_by_Cahill's_model_in_W/(m_K)": 1.29, "lattice_thermal_conductivity_at_300_K_by_Slack's_formula_in_W/(m_K)": null}, "notes_on_the_results": {"notes": ["Sound, from the elastic constants by VASP's BEEF-vdW: in a polycrystal 6.70 km/s lengthwise and 4.17 in shear, from a bulk modulus of 156 GPa, a shear modulus of 124 GPa and a density of 7.16 g/cm³. Its acoustic impedance is 48.0 MRayl.", "The three waves' speeds in km/s are 7.40, 3.70 and 3.70 along a. Over all directions they range from 3.70 to 7.40.", "Debye temperature: 591 K, from a mean speed of 4.55 km/s, which is over the single crystal's directions and weights the slowest waves most.", "Cahill's model gives 1.29 W/(m K) at 300 K for the conductivity that its lattice would have as a glass, which is roughly the least that it could have.", "In BEEF-vdW it is a metal, whose electrons carry and scatter heat, so Slack's estimate is left out."]}, "run_times": {"this_calculation": ["The learned potential PET-OMat, finite-difference Hessian to precondition DFT's relaxation, 3 runs (2 atoms): 1 s each on 4 vCPUs (AMD EPYC), summing to 3 s.", "VASP, BEEF-vdW relaxation in a fixed cell for the elastic constants, 3 runs (2 atoms, 28×28×28 k-mesh, spin-polarised, 1 step): 73 s to 8.7 min each on 16 vCPUs, summing to 16 min.", "Together these used 4.3 vCPU-hours."]}}